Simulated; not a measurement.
{"formula": "Pd4Au3Pb", "space_group": "I4/mmm", "property": "electric field gradients and quadrupole couplings", "method": {"name": "r²SCAN", "program": "our DFT code", "known_error": "These runs use's own PAW data, which differ from the ground state's."}, "notes": ["The gradients are for atoms at rest. Vzz is the tensor's principal value of largest size. A coupling is the size of eQVzz/h, for the isotope's tabulated quadrupole moment Q (Stone, IAEA, INDC(NDS)-0833, 2021). A site's number counts its element's sites in the structure's order.", "Spin–orbit coupling is left out, which can move the gradients at and beside Au and Pb. In our tests it moved some heavy elements' by next to nothing, and Bi's in Bi₂Se₃ by over half.", "We haven't compared a gradient at Pb with measurement, so the known error doesn't cover it."], "caution": "Some of these results are doubtful; see the notes after them.", "values": {"sites": {"Pd": {"Vzz_1e21_V_per_m2": -4.3, "asymmetry": 0.1, "isotope": "105Pd", "quadrupole_coupling_size_MHz": 68.7, "highest_NQR_line_MHz": 20.6}, "Au1": {"Vzz_1e21_V_per_m2": -14.8, "asymmetry": 0.0, "Vzz_axis": "along c", "isotope": "197Au", "quadrupole_coupling_size_MHz": 196, "highest_NQR_line_MHz": 97.8}, "Au2": {"Vzz_1e21_V_per_m2": 1.26, "asymmetry": 0.0, "Vzz_axis": "along c", "isotope": "197Au", "quadrupole_coupling_size_MHz": 16.7, "highest_NQR_line_MHz": 8.33}, "Pb": {"Vzz_1e21_V_per_m2": -15.8, "asymmetry": 0.0}}}, "structure": {"cell": {"a": 4.268, "c": 14.844}, "sites": [["Pd", "8g", 0, 0.5, 0.1263], ["Au", "2a", 0, 0, 0], ["Au", "4e", 0, 0, 0.2484], ["Pb", "2b", 0, 0, 0.5]], "relaxed_in": "r²SCAN", "starting_structure": "a calculated one from the Alexandria database"}, "ground_state": {"method": "r²SCAN", "program": "our DFT code", "energy_above_hull_meV_per_atom": 19, "magnetic_order": "none"}, "notes_on_the_results": {"notes": ["At Au2, a coarser mesh of k-points changes the gradient by 9%.", "By Löwdin's projections in our DFT code, Au1's d orbitals hold 9.72 electrons, and dxy + dx²−y² − (dxz + dyz)/2 − dz² is −0.03, with z along the axis of Vzz; Au2's d orbitals hold 9.76 electrons, and dxy + dx²−y² − (dxz + dyz)/2 − dz² is +0.01, with z along the axis of Vzz. These counts move charge from anions to cations, so they compare only between sites with like neighbours, and to about 0.03 electron. A positive imbalance makes Vzz more positive, but uneven p orbitals, which aren't counted, often outweigh it.", "The gradient at Pd is what is left of large parts that cancel. In our repeats of gradients over 0.3 × 10²¹ V/m² that passed our other checks, our DFT code's and VASP's sizes differed by over a quarter at 3 of 36 sites of Pd.", "The gradient at Au1 and Au2 is less sure than the known error says. Those of linear gold(I) were 11 to 38% too small, and those of square-planar gold(III) up to 1.9 mm/s off, most of all where the measured one is near zero.", "At Pd and Pb, a coarser mesh of k-points may change the gradient by up to a quarter, or by 0.04 × 10²¹ V/m² where it is small."]}, "run_times": {"this_property": ["Our DFT code, r²SCAN single point with electric field gradients (8 atoms, 3,087 k-points): 91 s on 4 vCPUs (Intel Xeon).", "Our DFT code, r²SCAN single point with electric field gradients on a coarser k-mesh as a check (8 atoms, 1,728 k-points): 40 s on 4 vCPUs (Intel Xeon).", "Our DFT code, r²SCAN single point (8 atoms, 800 k-points): 43 s on 4 vCPUs (Intel Xeon).", "Together these used 12 vCPU-minutes."]}}